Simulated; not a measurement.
{"formula": "Ag6Au3Sn", "space_group": "P2_1/m", "property": "orbital make-up of the electronic states", "method": {"name": "r²SCAN, with Löwdin's projections of the states", "program": "our DFT code", "known_error": "In our tests on 61 crystals, our DFT code and VASP agreed within 0.05 eV on a centre and 1 point on a share nine times in ten, but another choice of orbitals often changes a share by 10 to 60% of itself, and typically moves a centre by 0.1 eV, or by 0.3 for an early metal's d and 0.7 for a metal's p."}, "notes": ["Our DFT code projects the states on free atoms' orbitals, made orthogonal by Löwdin's method, and our own script averages over energy, so counts and shares are approximate.", "A shell's centre is the mean energy of the middle 80% of its filled states, over all its element's atoms, and its marks are the means around their 10% and 90% points. Its count includes its share of the bonds, so a formally empty shell has one too.", "Energies are from the Fermi level, and states are counted down to −12 eV, or −17 for Sn 5s and Sn 5p. A shell may have gaps between its marks, so its centre is a mean and needn't be a level. Weight in a distant band can pull a mark far out, and the centre too.", "Densities of states are of both spins, and are converged to about 5%, except beside narrow peaks and in dips. Those at the Fermi level are averaged over about 0.1 eV, so beside a steep edge they take in its tail.", "These states are calculated without spin–orbit coupling, which would split Au 5d and Sn 5p."], "caution": "Some of these results are doubtful; see the notes after them.", "structure": {"cell": {"a": 9.282, "b": 4.172, "c": 9.305, "beta": 90.11}, "sites": [["Ag", "2e", 0.0029, 0.25, 0.259], ["Ag", "2e", 0.2013, 0.25, 0.6417], ["Ag", "2e", 0.404, 0.25, 0.0505], ["Ag", "2e", 0.5989, 0.25, 0.4524], ["Ag", "2e", 0.6924, 0.25, 0.1584], ["Ag", "2e", 0.7946, 0.25, 0.8464], ["Au", "2e", 0.3037, 0.25, 0.3501], ["Au", "2e", 0.5001, 0.25, 0.7483], ["Au", "2e", 0.8973, 0.25, 0.5494], ["Sn", "2e", 0.1115, 0.25, 0.9413]], "relaxed_in": "r²SCAN", "starting_structure": "a calculated one from the Alexandria database"}, "values": {"filled_shells": {"Ag 4d": {"electrons_per_atom": 9.9, "centre_eV": -4.84, "lower_mark_eV": -6.2, "upper_mark_eV": -3.3}, "Au 5d": {"electrons_per_atom": 9.8, "centre_eV": -4.28, "lower_mark_eV": -6.2, "upper_mark_eV": -2.7}, "Sn 5s": {"electrons_per_atom": 1.7, "centre_eV": -7.3, "lower_mark_eV": -10.2, "upper_mark_eV": -1.5}, "Sn 5p": {"electrons_per_atom": 3.0, "centre_eV": -3.55, "lower_mark_eV": -7.0, "upper_mark_eV": -0.5}}, "states_at_the_fermi_level_per_eV_per_atom": 0.28, "mean_states_per_eV_per_atom_in_ranges_from_the_fermi_level": {"−1.5 to 0 eV": 0.27, "−0.3 to 0 eV": 0.28, "0 to 0.3 eV": 0.28, "0 to 1.5 eV": 0.26}, "shares_at_the_fermi_level_percent": {"Sn 5p": 20, "Ag 4d": 10, "Au 5d": 7, "Sn 5s": 4, "the rest": 59}, "states_at_the_fermi_level_per_eV_per_atom_of_its_element": {"Ag 4d": 0.048, "Au 5d": 0.068, "Sn 5s": 0.1, "Sn 5p": 0.56}}, "ground_state": {"method": "r²SCAN", "program": "our DFT code", "energy_above_hull_meV_per_atom": 50, "magnetic_order": "none"}, "notes_on_the_results": {"notes": ["Within 1.5 eV of the Fermi level the density of states, per eV and atom and averaged over about 0.1 eV, is highest (0.31) at −1.10 eV. Within 1.5 eV of the Fermi level it is lowest (0.23) at −1.35 eV.", "The rest of the states lies in shells that aren't named, such as most elements' outer s, or in no orbital, as between the atoms. At the Fermi level it is so large that the named shells are a poor description. Most metals' empty p shells aren't projected on, so their neighbours' counts and shares take in part of that weight."]}, "run_times": {"this_property": ["Our DFT code, r²SCAN single point with density of states (20 atoms, 144 k-points, 784-point k-mesh for the density of states): 4.6 min on 16 vCPUs (Intel Xeon)."]}}